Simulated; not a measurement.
{"formula": "Mg2GeSe4", "space_group": "I-42m", "property": "Bader charges", "method": {"name": "r²SCAN+rVV10, with Bader's analysis of the density", "program": "our DFT code", "known_error": "In our tests on over 100 crystals, our DFT code's and VASP's mean charges of an element differed by 0.01 e in the median, and by about 0.3 e at most, in perchlorates, where our DFT code's match a calculation with all the electrons."}, "notes": ["A Bader charge is not an oxidation state: in a salt it's usually smaller, and in an alloy it also counts how the atoms share the space.", "Our own script averages the atoms' charges, and gives any maximum of the density on a bond between two like atoms of a non-metal or metalloid to those atoms.", "The remaining notes are on the crystal's structure and ground state.", "The gap in r²SCAN+rVV10 is typically 20 to 30% too narrow, by our tests."], "caution": "The crystal's structure or ground state is in some doubt; see the notes after the results.", "values": {"mean_charges_e": {"Mg": 1.65, "Ge": 1.07, "Se": -1.09}, "mean_basin_volumes_Å3": {"Mg": 6.9, "Ge": 15.6, "Se": 40.1}}, "structure": {"cell": {"a": 6.124, "c": 10.111}, "sites": [["Mg", "4d", 0, 0.5, 0.25], ["Ge", "2a", 0, 0, 0], ["Se", "8i", 0.2382, 0.2382, 0.113]], "relaxed_in": "r²SCAN+rVV10", "starting_structure": "a calculated one from the Alexandria database"}, "ground_state": {"method": "r²SCAN+rVV10", "program": "our DFT code", "energy_above_hull_meV_per_atom": 58, "magnetic_order": "none"}, "notes_on_the_results": {"notes": ["The remaining notes are on the crystal's structure and ground state.", "The crystal lies 58 meV per atom above another structure of this formula, one from the Materials Project in space group Pnma."]}, "run_times": {"this_property": ["Our DFT code, r²SCAN+rVV10 single point with Bader charges (7 atoms, 200 k-points): 23 s on 4 vCPUs (AMD EPYC)."]}}